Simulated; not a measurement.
{"formula": "Ag2Cr2SiS6", "space_group": "C2/m", "property": "refractive index and optical absorption", "method": {"name": "r²SCAN by independent particles, moved to HSE06's gap, without excitons, local fields, phonons or spin–orbit coupling", "program": "dft", "known_error": "We have no test on magnets, and in our tests on 54 other crystals with direct gaps over 1.2 eV, it missed the refractive index measured below the gap by 3% on average."}, "notes": ["In a magnet one shift for all transitions is crude, and those within an ion's own shell, which colour many such crystals, are missing.", "HSE06 can open a false gap in a magnetic chalcogenide, pnictide or intermetallic compound of V, Cr, Fe, Co or Ni that is really a metal, or make a real gap far too wide: in one of our tests three times the measured one.", "The onsets share the error of HSE06's gap. In our tests on 44 magnetic insulators of 3d metals, HSE06 missed the measured gap, mostly an edge of absorption, by 0.7 eV on average, and was usually too wide.", "The remaining notes are on the crystal's structure and ground state.", "r²SCAN can choose the wrong magnetic order, or give one to a crystal that really has none."], "caution": "The crystal's structure or ground state is in some doubt; see the notes after the results.", "values": {"refractive_index_at_long_wavelengths": 2.67, "electronic_permittivity": 7.11, "refractive_index_at_589_nm": 2.91, "refractive_index_at_589_nm_by_polarisation": {"along c": 2.79, "along b": 2.96, "perpendicular to the bc plane": 2.96}, "birefringence_at_long_wavelengths": 0.087, "birefringence_at_589_nm": 0.172, "abbe_number": null, "onset_of_direct_absorption_at_1_per_μm_eV": 2.79, "onset_above_band_gap_eV": 0.3, "onset_of_direct_absorption_at_10_per_μm_eV": 2.99, "direct_absorption_at_589_nm_per_μm": 0, "efficiency_of_an_ideal_solar_cell_0.5_μm_thick_by_direct_absorption_percent": 7.6}, "structure": {"cell": {"a": 6.023, "b": 10.257, "c": 7.147, "beta": 96.22}, "sites": [["Ag", "4g", 0, 0.1526, 0], ["Cr", "4h", 0, 0.3411, 0.5], ["Si", "2c", 0, 0, 0.5], ["S", "4i", 0.3366, 0, 0.6859], ["S", "8j", 0.1392, 0.1627, 0.323]], "relaxed_in": "r²SCAN", "starting_structure": "a calculated one from the Alexandria database"}, "ground_state": {"method": "r²SCAN", "program": "dft", "energy_above_hull_meV_per_atom": 35, "magnetic_order": "antiferromagnetic"}, "notes_on_the_results": {"notes": ["Every transition is moved up by 0.76 eV, which makes the least direct gap 2.58 eV, as in HSE06. The band gap in HSE06 is 2.48 eV, and without phonons nothing is absorbed between the two.", "The transition across r²SCAN's least direct gap is weak: its Kane energy 2|p|²/m is 0.05 eV, as a mean over polarisations. The first transition at that point whose mean Kane energy is 1 eV or more lies 1.35 eV higher.", "Some polarisation reaches 1 per μm at 2.69 eV, and at 2.86 eV all of them do, a spread of 0.17 eV. The first polarisation lies at 27° from a and the last perpendicular to the ab plane, 63° apart. In between, the strongest absorption falls back to 1.1 per μm, at 2.76 eV.", "Up to 10 eV, the mean ε₂, smoothed by 0.1 eV, has peaks of 9.8 at 4.9 eV and 5.8 at 8.8 eV.", "The mean index rises by 0.2610 from 656 to 486 nm, for an Abbe number of 7.3, which doesn't count, since the crystal absorbs at or near those wavelengths.", "Sunlight (AM1.5G) offers 6.4 mA/cm² above the band gap of 2.48 eV, of which a film 500 nm thick on a mirror, with no reflection at its front, absorbs 3.8 by direct transitions. With only the radiative loss of a perfect absorber with that gap, a film's efficiency would be 7.6%.", "The remaining notes are on the crystal's structure and ground state.", "Without a U, the gap in r²SCAN of a compound with moments on an open d shell can be several times too narrow."]}, "run_times": {"this_property": ["HSE06 single point with band energies (22 atoms, 24 k-points, bands at 7 k-points, spin-polarised): 92 s on 16 vCPUs (AMD EPYC).", "r²SCAN single point with independent-particle optics (22 atoms, 96 k-points, 48-point k-mesh for the optics, 211 bands, k·p interpolation between the k-points, spin-polarised): 86 s on 16 vCPUs (AMD EPYC).", "r²SCAN single point with independent-particle optics (22 atoms, 96 k-points, 1 k-point for the optics, 56 empty bands, spin-polarised): 55 s on 16 vCPUs (AMD EPYC).", "Together these used 62 vCPU-minutes."]}}